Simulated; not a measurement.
{"formula": "TiNi5P", "space_group": "P4/mmm", "property": "Bader charges", "method": {"name": "r²SCAN, with Bader's analysis of the density", "program": "our DFT code", "known_error": "In our tests on over 100 crystals, our DFT code's and VASP's mean charges of an element differed by 0.01 e in the median, and by about 0.3 e at most, in perchlorates, where our DFT code's match a calculation with all the electrons."}, "notes": ["Sites are numbered by element in the order of the structure's list, and are given only where an element's atoms differ by 0.05 e or more.", "A Bader charge is not an oxidation state: in a salt it's usually smaller, and in an alloy it also counts how the atoms share the space.", "Our own script averages the atoms' charges, and gives any maximum of the density on a bond between two like atoms of a non-metal or metalloid to those atoms.", "Electrons between the atoms, as in an electride, count as an atom's unless the density has a maximum there."], "structure": {"cell": {"a": 3.599, "c": 6.241}, "sites": [["Ti", "1a", 0, 0, 0], ["Ni", "1c", 0.5, 0.5, 0], ["Ni", "4i", 0, 0.5, 0.2889], ["P", "1d", 0.5, 0.5, 0.5]], "relaxed_in": "r²SCAN", "starting_structure": "a calculated one from the Alexandria database"}, "values": {"mean_charges_e": {"Ti": 1.48, "Ni": -0.22, "P": -0.38}, "charges_of_unlike_sites_e": {"Ni1": -0.43, "Ni2": -0.17}, "mean_basin_volumes_Å3": {"Ti": 9.0, "Ni": 11.8, "P": 12.8}}, "ground_state": {"method": "r²SCAN", "program": "our DFT code", "energy_above_hull_meV_per_atom": 30, "magnetic_order": "none"}, "run_times": {"this_property": ["Our DFT code, r²SCAN single point with Bader charges (7 atoms, 1,152 k-points): 31 s on 4 vCPUs (AMD EPYC)."]}}